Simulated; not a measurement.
{"formula": "BaSnSiS4", "space_group": "P2_1/m", "property": "large polarons", "method": {"name": "r²SCAN+rVV10, by Fröhlich's model and Feynman's solution of it, from the band masses, the Born charges and the vibrations at Γ, with the response to a field in r²SCAN", "program": "dft", "known_error": "In our tests on six simple semiconductors and halides, the electrons' coupling lay within 20% of the value that follows from measurements in five (listed by Devreese, arXiv:cond-mat/0004497) and was half of it in CuCl (whose measured phonon we took from memory), and holes, edges of d or f bands and compounds of Pb, Bi or Po weren't tested."}, "notes": ["The values leave out spin–orbit coupling.", "The remaining notes are on the crystal's structure and ground state.", "The gap in r²SCAN+rVV10 is typically 20 to 30% too narrow, by our tests."], "caution": "Some of these results are doubtful; see the notes after them.", "values": {"electron_frohlich_coupling": null, "electron_polaron_binding_meV": null, "electron_polaron_mass_m_e": null, "hole_frohlich_coupling": null, "hole_polaron_binding_meV": null, "hole_polaron_mass_m_e": null, "mean_longitudinal_polar_phonon_meV": null}, "structure": {"cell": {"a": 6.291, "b": 6.634, "c": 9.07, "beta": 112.49}, "sites": [["Ba", "2e", 0.1706, 0.25, 0.4129], ["Sn", "2e", 0.3008, 0.25, 1.0103], ["Si", "2e", 0.7104, 0.25, 0.7886], ["S", "2e", 0.9416, 0.25, 0.6711], ["S", "2e", 0.8967, 0.25, 0.0423], ["S", "4f", 0.5007, 0.0086, 0.2766]], "relaxed_in": "r²SCAN+rVV10", "starting_structure": "a calculated one from the Alexandria database"}, "ground_state": {"method": "r²SCAN+rVV10", "program": "dft", "energy_above_hull_meV_per_atom": 21, "magnetic_order": "none"}, "notes_on_the_results": {"notes": ["A vibration at Γ is imaginary, at 22i cm⁻¹, so the crystal would distort. That vibration's kinetic energy is 57% S and 41% Sn. The model can't be solved with that vibration. ε∞, which doesn't depend on the vibrations, is 5.95."]}, "run_times": {"this_property": ["r²SCAN+rVV10 finite-difference Γ-point phonons with their ground state (14 atoms, 54 k-points): 1.8 min on 16 vCPUs (AMD EPYC).", "r²SCAN DFPT permittivity and Born charges with their ground state (14 atoms, 54 k-points, further k-points of its own for the field's response): 44 s on 16 vCPUs (AMD EPYC).", "r²SCAN+rVV10 single point with band energies, 2 runs (14 atoms, 24 k-points): 14 s (bands at 196 k-points) and 15 s (bands at 105 k-points) on 16 vCPUs (AMD EPYC).", "Together these used 49 vCPU-minutes."]}}